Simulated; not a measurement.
{"formula": "TlNpPuO6", "space_group": "C2/m", "property": "magnetic ground state among collinear orders", "method": {"name": "r²SCAN+U (U = 1 eV on Np and 1 eV on Pu)", "program": "dft", "known_error": "Our tests don't give its error for the magnetic order of a compound of Np or Pu, and it can choose the wrong order, or give one to a crystal that really has none."}, "notes": ["The moments are spins alone, and a site's is that within a sphere whose radius is about 0.4 of its atom's shortest bond.", "A label such as Np2 counts that element's sites, in the structure's order.", "The values with spin–orbit coupling rest on a further run, with no atom moved and the spins started along c. All the others leave it out. A small change in an actinide's spin doesn't show that the coupling matters little.", "The moments on neptunium and plutonium are the spins alone, without the orbital moment, which opposes the spin and is usually as large or larger. The real moments on neptunium and plutonium, and their order, may be quite different, or they may vanish.", "With spin–orbit coupling a gap in r²SCAN+U is usually too narrow, so it needn't be nearer the real one than the gap without."], "caution": "Some of these results are doubtful; see the notes after them.", "values": {"magnetic_order": "ferrimagnetic", "kind_of_order_is_decided_in_this_method": true, "net_moment_μB_per_formula_unit": 3.0, "magnetisation_T": 0.2, "site_moments_μB": {"Np2": -0.96, "Np1": 0.98, "Pu": 2.72, "O2": -0.08, "O1": -0.04, "O4": -0.1}, "with_spin_orbit": {"sizes_of_spin_moments_μB": {"Np": 0.9, "Pu": 2.52}, "net_spin_moment_μB_per_formula_unit": 2.85}, "without_it_on_the_same_k_points": {"sizes_of_spin_moments_μB": {"Np": 0.97, "Pu": 2.72}, "net_spin_moment_μB_per_formula_unit": 3.0}, "list_of_orders": [{"order": "the ground state's order (spins opposed in none of the Np1–Pu pairs at 3.94 Å, all of the Np2–Pu pairs at 3.95 Å and all of the Np1–Np2 pairs at 3.97 Å)", "energy_meV_per_magnetic_atom": -3.4}, {"order": "parallel spins on Np2 and Pu with Np1 opposed", "energy_meV_per_magnetic_atom": -2.1}, {"order": "spins opposed in half of the Np1–Pu pairs at 3.94 Å, all of the Np2–Pu pairs at 3.95 Å and half of the Np1–Np2 pairs at 3.97 Å", "energy_meV_per_magnetic_atom": -2.0}, {"order": "parallel spins", "energy_meV_per_magnetic_atom": 0}]}, "structure": {"cell": {"a": 13.689, "b": 7.811, "c": 7.934, "beta": 125.04}, "sites": [["Tl", "4i", 0.4508, 0, 0.7158], ["Np", "2a", 0, 0, 0], ["Np", "2c", 0, 0, 0.5], ["Pu", "4e", 0.25, 0.25, 0], ["O", "4i", 0.0621, 0, 0.2843], ["O", "4i", 0.3232, 0, 0.0884], ["O", "8j", 0.1162, 0.1794, 0.6708], ["O", "8j", 0.1219, 0.2014, 0.0506]], "relaxed_in": "r²SCAN+U (U = 1 eV on Np and 1 eV on Pu)", "starting_structure": "a calculated one from the Alexandria database"}, "ground_state": {"method": "r²SCAN+U", "program": "dft", "energy_above_hull_meV_per_atom": 149}, "notes_on_the_results": {"notes": ["By their coarse meshes of k-points, the list's energies can be several meV off.", "The crystal's relaxation began in space group Imma with 18 atoms in the primitive cell, and didn't keep that symmetry.", "Spins are parallel out to 3.94 Å, and opposed in all of the Np2–Pu pairs at 3.96 Å and in all of the Np1–Np2 pairs at 3.97 Å. The pairs that O bridges at over 140° are Np–O–Pu at 3.96 Å (141°), all opposed; and Np–O–Np at 3.97 Å (141°), all opposed.", "This is the lowest state found from 15 collinear starts. The list's distances and energies, per Np or Pu atom, are from rougher runs with fewer k-points, on the structure relaxed from parallel spins. With the two compared states relaxed and with the full k-points, this state lies 4.2 meV per Np or Pu atom below the state that is the list's zero. The list leaves out further states, from −1.9 up.", "The electrons with a U may settle in several states, and this is the lowest that a search found in this cell. The orbitals with a U have less symmetry than the starting structure, and the atoms were free to follow. An order of f orbitals can distort a crystal far more here than it really does."]}}